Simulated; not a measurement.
{"formula": "Sr2MgTeO6", "space_group": "C2/m", "property": "point defect", "of": {"defect": "La on Sr's site"}, "method": {"name": "HSE06 supercell at one k-point, with the atoms held where r²SCAN left them after a search in PBEsol, and corrected for its size", "program": "VASP 6.6.1, with our DFT code for the band gap and the permittivities, and pydefect 0.10.1 for the correction", "known_error": "Twenty donors' levels were 0.13 eV from measured ones on average, but the eight deeper than 0.1 eV were 0.3 off and the worst 1.2."}, "notes": ["Charges from +1 to −1 were calculated, in a supercell of 60 atoms whose images lie 9.7 Å apart. There, at one mean-value k-point, away from Γ, VASP relaxed ten defect structures with PBEsol, and then, with r²SCAN, the best at each charge that the defect held. A relaxation stops, often at its first step in the second functional, once it is predicted to gain under 4 meV more in the first or 8 meV in the second, and that gain is counted. One that runs out of steps may have up to 50 meV left. The size correction (after Kumagai and Oba) uses a static permittivity of 12.9 to 15.8 by axis.", "Where La has a partly filled d or f shell, its levels are less sure, since its structures and spins come from semilocal functionals, and a hybrid too can misplace such a shell.", "This La has its usual valence at a charge of +1, so at −1 the last electrons may be trapped on the host's atoms beside it. Only the nearest neighbours are listed, so longer bonds may be left out.", "The remaining notes are on the crystal's structure and ground state.", "The gap in r²SCAN is typically 20 to 30% too narrow, by our tests."], "caution": "Some of these results are doubtful; see the notes after them.", "values": {"host_band_gap_eV": 4.58, "stable_charges": null, "transition_levels": [{"charges": "+1/-1", "above_valence_band_eV": null, "below_conduction_band_eV": null}]}, "structure": {"cell": {"a": 9.694, "b": 5.596, "c": 5.63, "beta": 125.43}, "sites": [["Sr", "4i", 0.2499, 0, 0.7481], ["Mg", "2a", 0, 0, 0], ["Te", "2d", 0, 0.5, 0.5], ["O", "4i", 0.2594, 0, 0.2133], ["O", "8j", 0.024, 0.2584, 0.2842]], "relaxed_in": "r²SCAN", "starting_structure": "a calculated one from the Materials Project"}, "ground_state": {"method": "r²SCAN", "program": "our DFT code", "energy_above_hull_meV_per_atom": 0, "magnetic_order": "none"}, "notes_on_the_results": {"notes": ["VASP then ran HSE06 on three of the defect's structures and on the perfect cell, with the atoms held. Those are the states that were stable in r²SCAN or might become so, with any other spin that lay lowest in PBEsol but that neither of the two could hold, and the hybrid hasn't tested any other charge. The valence-band top is the perfect cell's highest level, moved by r²SCAN's step from its k-point to the true top, and the gap of 4.6 eV is HSE06's by our DFT code. These values leave out spin–orbit coupling, which hardly changes the ground state's gap.", "As the Fermi level rises through the gap, the defect's charge seems to go from +1 to −1. (+1/−1) isn't settled: at a charge of 0, the study in r²SCAN, with self-interaction taken out, traps its electron, and the hybrid binds it less than that study does, and by under 0.6 eV if at all, on a structure from that study. Whatever that state's energy, the charges +1 and −1 cross 4.27 eV above the valence-band top and 0.31 eV below the conduction-band bottom, so the donor level is at least that deep. The charge of −1 may not be stable at all, since the state at a charge of 0 may lie lower.", "Counting from the valence-band top, the study from r²SCAN's energies, in the same gap, has (+1/0) at 3.88 eV. That study's energy at a charge of 0 isn't plain r²SCAN's, whose self-interaction tends to spread a carrier. The trapped electron's energy is taken from its orbital, as calculated in the same structure without that carrier. Not all of that study's levels are settled.", "At a charge of +1, it has 12 O at 2.51 to 3.03 Å, where Sr had 12 O at 2.57 to 3.07 Å. At a charge of −1, it has 12 O at 2.37 to 3.06 Å, where Sr had 12 O at 2.57 to 3.07 Å.", "With self-interaction taken out, the study in r²SCAN traps an electron 0.70 eV from the conduction-band bottom, at a charge of 0. Methods can differ by half an eV or more on such a carrier, even on one structure.", "These further numbers aren't settled. A state at a charge of 0 isn't counted, since a carrier is bound less than in r²SCAN with its self-interaction taken out. If it is counted, then by HSE06's own states, at +1, 0 and −1, the metastable (+1/0) lies 0.09 eV below the conduction-band bottom.", "No starting structure put a second electron into the first one's distortion, so a state with two may lie lower than any here, which would deepen its level or add one.", "HSE06 often makes so wide a gap too narrow, by a few tenths of an eV or, in the widest, by over 2 eV, so levels may lie further from one edge or both than is given, and one just inside the true gap may be missed."]}, "run_times": {"this_property": ["Our DFT code, r²SCAN single point (10 atoms, 4×4×4 k-mesh): 4 s on 4 vCPUs (Intel Xeon 6975P-C).", "Our DFT code, HSE06 single point with band energies (10 atoms, 48 k-points, bands at 2 k-points): 35 s on 16 vCPUs (AMD EPYC).", "Our DFT code, r²SCAN single point with band energies (10 atoms, 162 k-points, bands at 4 k-points): 7 s on 4 vCPUs (AMD EPYC).", "Our DFT code, r²SCAN DFPT Γ-point phonons, permittivity and Born charges with their ground state (10 atoms, 4×4×4 k-mesh, further k-points of its own for the field's response): 88 s on 4 vCPUs (Intel Xeon Platinum 8488C).", "pydefect, finite-size charge corrections, 17 runs: 2 to 4 s each on 4 vCPUs, summing to 42 s.", "Its runs, timed or not, include those on the perfect crystal, and the semilocal search for the defect's structures."]}}